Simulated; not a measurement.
{"formula": "Hf2Se3S", "space_group": "P-3m1", "property": "Seebeck coefficient against doping and temperature", "of": {"carriers": "electrons"}, "method": {"name": "Boltzmann equation at a constant relaxation time, on r²SCAN's bands with spin–orbit coupling and without rVV10", "program": "The DFT code and BoltzTraP2 26.3.1", "known_error": "In our tests on 18 doped crystals with gaps under 1 eV in r²SCAN, it missed 76 measured coefficients by 24 μV/K in the median, and nine in ten by under 100."}, "notes": ["BoltzTraP2 interpolated the bands from 165 k-points that symmetry leaves distinct, and misses further points near the edges by about 1 meV.", "Each mass is that of one parabolic band with as many electrons and the same conductivity or Seebeck coefficient. Those are of the electrons alone, and count the undoped crystal's own among them.", "The values without an axis are for grains of all orientations side by side.", "While one sign of carrier conducts, the coefficient depends on how the relaxation time changes with energy, and not on its length. The second set of values has scattering in proportion to the density of states, which in doped crystals missed measurements by more, nearly always falling short, and sometimes had the wrong sign.", "Doping only moves the Fermi level in the static crystal's bands, which is crude at 10²¹ per cm³. Phonon drag and polarons are left out, and whether the crystal can be so doped or so heated isn't calculated.", "The remaining notes are on the crystal's structure and ground state.", "With spin–orbit coupling a gap in r²SCAN+rVV10 is usually too narrow, so it needn't be nearer the real one than the gap without."], "caution": "Some of these results are doubtful; see the notes after them.", "values": {"net_doping_per_cm3": [1e+18, 1e+19, 1e+20, 1e+21], "seebeck_coefficient_microvolt_per_K": {"300 K": [-512, -318, -150, -64], "600 K": [-621, -441, -255, -118], "900 K": [-87, -461, -323, -158]}, "seebeck_coefficient_with_scattering_by_density_of_states_microvolt_per_K": {"300 K": [-428, -238, -85, -26], "600 K": [-518, -345, -164, -62], "900 K": [70, -342, -229, -100]}, "seebeck_coefficient_by_axis_microvolt_per_K": {"a": {"300 K": [-516, -322, -154, -66], "600 K": [-629, -447, -261, -122], "900 K": [-155, -476, -329, -162]}, "c": {"300 K": [-491, -296, -124, -24], "600 K": [-550, -389, -200, -55], "900 K": [286, -296, -250, -85]}}, "conductivity_over_relaxation_time_1e18_per_ohm_m_s": {"300 K": [0.043, 0.43, 4.1, 33], "600 K": [0.039, 0.38, 3.7, 33], "900 K": [0.16, 0.39, 3.5, 33]}, "conductivity_over_relaxation_time_by_axis_1e18_per_ohm_m_s": {"a": {"300 K": [0.056, 0.55, 5.4, 47], "600 K": [0.052, 0.52, 5.1, 47], "900 K": [0.2, 0.53, 4.9, 47]}, "c": {"300 K": [0.018, 0.18, 1.5, 6.0], "600 K": [0.013, 0.12, 1.1, 5.4], "900 K": [0.072, 0.099, 0.79, 4.7]}}, "undoped_seebeck_coefficient_microvolt_per_K": {"600 K": 104, "900 K": 54}, "undoped_seebeck_coefficient_with_scattering_by_density_of_states_microvolt_per_K": {"600 K": 244, "900 K": 179}, "undoped_seebeck_coefficient_by_axis_microvolt_per_K": {"a": {"600 K": 36, "900 K": -16}, "c": {"600 K": 420, "900 K": 376}}, "undoped_conductivity_over_relaxation_time_1e18_per_ohm_m_s": {"600 K": 0.0079, "900 K": 0.16}, "undoped_conductivity_over_relaxation_time_by_axis_1e18_per_ohm_m_s": {"a": {"600 K": 0.0097, "900 K": 0.19}, "c": {"600 K": 0.0042, "900 K": 0.083}}, "undoped_carriers_of_each_sign_per_cm3": {"600 K": 8.7e+16, "900 K": 1.9e+18}, "fermi_level_above_the_conduction_band_bottom_eV": {"300 K": [-0.08, -0.02, 0.06, 0.23], "600 K": [-0.23, -0.11, 0.02, 0.21], "900 K": [-0.35, -0.23, -0.05, 0.18]}, "conductivity_mass_in_electron_masses": {"300 K": [0.65, 0.66, 0.69, 0.84], "600 K": [0.73, 0.73, 0.75, 0.85], "900 K": [0.79, 0.79, 0.8, 0.85]}, "seebeck_mass_in_electron_masses": {"300 K": [1.2, 1.2, 1.3, 2.2], "600 K": [1.5, 1.5, 1.6, 2.2], "900 K": [1.8, 1.9, 1.9, 2.2]}, "highest_power_factor_over_relaxation_time_1e10_W_per_m_K2_s": {"300 K": 14, "600 K": 47, "900 K": 83}, "doping_at_that_power_factor_per_cm3": {"300 K": 1e+21, "600 K": 1e+21, "900 K": 1e+21}, "seebeck_coefficient_at_that_power_factor_microvolt_per_K": {"300 K": -64, "600 K": -118, "900 K": -158}, "with_a_coefficient_of_at_least_100_microvolt_per_K": {"highest_power_factor_over_relaxation_time_1e10_W_per_m_K2_s": {"300 K": 11}, "doping_at_that_power_factor_per_cm3": {"300 K": 3e+20}, "seebeck_coefficient_at_that_power_factor_microvolt_per_K": {"300 K": -101}}, "gap_of_these_bands_eV": 0.7}, "structure": {"cell": {"a": 7.438, "c": 6.157}, "sites": [["Hf", "1a", 0, 0, 0], ["Hf", "3e", 0.5, 0, 0], ["Se", "6i", 0.1664, 0.8336, 0.2564], ["S", "2d", "1/3", "2/3", 0.7757]], "relaxed_in": "r²SCAN+rVV10", "starting_structure": "a calculated one from the Alexandria database"}, "ground_state": {"method": "r²SCAN+rVV10", "program": "dft", "energy_above_hull_meV_per_atom": 3, "magnetic_order": "none"}, "notes_on_the_results": {"notes": ["The undoped crystal's own electrons and holes change the coefficient by 10 μV/K or more up to 10¹⁸ per cm³ at 600 K and up to 10¹⁹ at 900 K, and the second set's often at heavier doping and lower temperature too. Those values hang on the gap, and on giving electrons and holes the same relaxation time. r²SCAN usually makes a gap too narrow. HSE06 gives these bands a gap of 1.05 eV.", "The bands have a gap of 0.70 eV, against a gap of 0.86 eV without spin–orbit coupling.", "Within 0.3 eV of their bottom, the conduction bands have minima at A (one valley, shared by 2 bands) and at A (one valley, 0.21 eV higher). Valleys with a barrier of under 15 meV between them count as one.", "The undoped values hang on the gap, and the coefficient above all on the assumption that electrons and holes have the same relaxation time. At 600 K they hold only for a perfect crystal, since a real one's defects can outnumber so few carriers. At 300 K the gap is too wide for the sums to give them.", "The highest power factor is sought among the dopings of 10¹⁷ to 10²¹ per cm³ that give the coefficient the carriers' own sign, and leave the Fermi level within 0.5 eV of the gap. At 300, 600 and 900 K it is still rising at one of those limits. At 300 K its coefficient is under 100 μV/K in size, so the carriers' own conduction of heat would leave a poor thermoelectric.", "The remaining notes are on the crystal's structure and ground state.", "At its size, the gap in r²SCAN+rVV10 is typically 20 to 40% too narrow, by our tests, and can be under half the real one."]}, "run_times": {"this_property": ["r²SCAN single point, 2 runs (12 atoms): 13 s (36 k-points) and 15 s (150 k-points) on 4 vCPUs (AMD EPYC).", "r²SCAN single point with band energies (12 atoms, 5×5×5 k-mesh, bands at 87 k-points): 13 s on 16 vCPUs (AMD EPYC).", "r²SCAN single point with band energies, 2 runs (12 atoms, 5×5×5 k-mesh): 17 s (bands at 18 k-points) and 22 s (bands at 17 k-points) on 4 vCPUs (AMD EPYC).", "r²SCAN+SOC single point with band energies, 3 runs (12 atoms, 80 k-points): from 11 s (bands at 24 k-points) to 69 s (bands at 103 k-points) on 16 vCPUs, summing to 2.0 min.", "BoltzTraP2, band interpolation and Boltzmann transport (12 atoms, 10 bands, 165 irreducible k-points): 4 s on 4 vCPUs (AMD EPYC).", "BoltzTraP2, band interpolation and search for valleys (12 atoms, 10 bands, 165 irreducible k-points): 3 s on 4 vCPUs (AMD EPYC).", "Together these used 40 vCPU-minutes."]}}